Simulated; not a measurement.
{"formula": "KLaTiO4", "space_group": "P4/nmm", "property": "Bader charges", "method": {"name": "r²SCAN, with Bader's analysis of the density", "program": "our DFT code", "known_error": "In our tests on over 100 crystals, our DFT code's and VASP's mean charges of an element differed by 0.01 e in the median, and by about 0.3 e at most, in perchlorates, where our DFT code's match a calculation with all the electrons."}, "notes": ["Sites are numbered by element in the order of the structure's list, and are given only where an element's atoms differ by 0.05 e or more.", "A Bader charge is not an oxidation state: in a salt it's usually smaller, and in an alloy it also counts how the atoms share the space.", "Our own script averages the atoms' charges, and gives any maximum of the density on a bond between two like atoms of a non-metal or metalloid to those atoms.", "The remaining notes are on the crystal's structure and ground state.", "The gap in r²SCAN is typically 20 to 30% too narrow, by our tests."], "values": {"mean_charges_e": {"K": 0.84, "La": 2.12, "Ti": 2.27, "O": -1.31}, "charges_of_unlike_sites_e": {"O1": -1.41, "O2": -1.2, "O3": -1.31}, "mean_basin_volumes_Å3": {"K": 18.5, "La": 17.8, "Ti": 7.1, "O": 14.0}}, "structure": {"origin_choice": 2, "cell": {"a": 3.834, "c": 13.51}, "sites": [["K", "2c", 0.25, 0.25, 0.0928], ["La", "2c", 0.25, 0.25, 0.3947], ["Ti", "2c", 0.25, 0.25, 0.7592], ["O", "2c", 0.25, 0.25, 0.5688], ["O", "2c", 0.25, 0.25, 0.888], ["O", "4f", 0.75, 0.25, 0.2718]], "relaxed_in": "r²SCAN", "starting_structure": "a measured one from the Crystallography Open Database"}, "ground_state": {"method": "r²SCAN", "program": "our DFT code", "energy_above_hull_meV_per_atom": 0, "magnetic_order": "none"}, "run_times": {"this_property": ["Our DFT code, r²SCAN single point with Bader charges (14 atoms, 196 k-points): 18 s on 4 vCPUs (AMD EPYC)."]}}